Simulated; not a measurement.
{"material": "Tb on 4H-SiC(000-1)", "family": "contacts to silicon carbide", "design": {"semiconductor": "4H-SiC", "face": "(000-1)", "contact": "Tb"}, "name": "Tb on 4H-SiC(000-1)", "semiconductor": "4H-SiC", "semiconductor_face": "(000-1)", "contact": "Tb", "contact_structure": "hcp", "contact_space_group": "P6_3/mmc", "spin": "none, so any magnetic order is left out", "terminating_element": null, "segregated_element": null, "method": "Periodic cells of alternating semiconductor and contact, each with two interfaces and its own orientation of the contact, which takes the strain. The learned potential PET-MAD chose each cell's endings and arrangement. Our DFT code then relaxed all but the semiconductor's middle in r²SCAN (PAW, 480 eV). A barrier joins r²SCAN's Fermi level to the bulk's HSE06 band edges through the electrostatic potential in that middle, with spin–orbit coupling in the valence edge. It is the named face's, and the interface energy is the mean of that face's and the opposite one's. The interface energy is against the bulk semiconductor and the strained contact, whose strain energy is the learned potential's, at the chemical potentials given, which are in the middle of any range that is left free, and against the pure element for any added atoms. That with no reservoir has each cell at the potentials that favour it least, of those that the two crystals allow. A relaxation has settled once its forces are under 0.12 eV/Å and the next step promises under 0.03 eV, or once they are under 0.35 eV/Å and two steps have gained under 0.03 eV.", "check_against_measurements": {"summary": "This method failed its comparison with measurements on such contacts. Against 8 published barriers of cleanly laid or reacted contacts on bare 6H-SiC, it was 0.39 eV off (root mean square), and 0.18 eV too high on average. Seven more, on oxygen-covered 3C-SiC, were 0.71 eV too low. Over all 15, the difference between two contacts was 0.51 eV off, which is worse than the 0.41 eV of predicting none, and had the right sign in only 12 of 23 pairs that differ by 0.2 eV or more. Most compounds, and interface energies, are unchecked. The calculated gaps are 0.11 to 0.14 eV under the measured ones in Hara's thesis (Kyoto University). So these values are this method's, and aren't known to be a real contact's.", "properties": {}}, "known_limit": "Where our DFT code holds a lanthanide's 4f shell in the core, it uses pslibrary's PAW files with an added f projector. That projector was set by agreement with VASP, so a repeat in VASP isn't wholly independent.", "notes": ["with one cell, the barrier is that of the arrangement found, and another search could give a different one", "on this polar face the barrier is rough, as the potential's slope in the semiconductor's middle is followed in a straight line to the face", "the 4f electrons of Tb are held in the core, as for a trivalent atom", "every interface is clean and at 0 K; the search lets the outer 3 to 4 Å of each crystal mix, which for a reactive metal can take up most or all of the contact, as that may be only 11 Å thick", "the search is short and can miss the lowest arrangement, and the barriers have no image lowering or band bending", "the k-mesh is shifted to leave out the zone's centre, so states at a band's very edge aren't sampled; a negative barrier means that the Fermi level lies in the band, and its size is rough", "VASP supplied the band edges' small steps from the k-mesh to the true extrema, and the spin–orbit shift", "the learned potential was given Y in place of Tb", "the search could add or remove outer atoms, so the element that meets the contact needn't be the one that usually ends this face"], "electron_barrier_eV": 2.2, "hole_barrier_eV": 0.94, "hse06_band_gap_eV": 3.14, "interface_energy_J_per_m2": 0.73, "interface_energy_with_no_reservoir_J_per_m2": 0.99, "values_are": "means over the cells", "cells_without_a_result": 0, "barrier_standard_error_eV": 0.27, "barrier_standard_error_is": "from the 0.27 eV by which such a contact's cells usually scatter", "chemical_potentials_against_the_elements_eV": {"Si": -0.36, "C": -0.36, "Tb": 0.0}, "cells": [{"contact_face": "(0001)", "contact_strains_percent": [-2.8, -2.8], "area_angstrom2": 32.8, "formula": "C28Si31Tb15", "electron_barrier_eV": 2.2, "hole_barrier_eV": 0.94, "interface_energy_J_per_m2": 0.73, "rough_electron_barrier_at_the_opposite_face_eV": 1.2, "k_mesh": [6, 6, 1], "largest_force_eV_per_angstrom": 0.094, "relaxation_settled": true, "thickest_mixed_layer_angstrom": 0.0, "contact_atoms": 15, "contact_atoms_over_3.6_angstrom_from_the_semiconductors": 9, "structure_from_the_learned_potential": {"lattice_angstrom": [[6.152, 0.0, 0.0], [3.076, 5.327, 0.0], [1.716, 1.808, 34.1]], "species": ["Tb", "Tb", "Tb", "Tb", "Tb", "Tb", "Si", "Si", "C", "C", "C", "C", "Si", "Si", "Si", "Si", "Si", "Si", "C", "C", "C", "C", "Si", "Si", "Si", "Si", "C", "C", "C", "C", "Si", "Si", "Si", "Si", "C", "C", "C", "C", "Si", "Si", "Si", "Si", "C", "C", "C", "C", "Si", "Si", "Si", "Si", "C", "C", "C", "C", "Si", "Si", "Si", "Si", "C", "C", "C", "C", "Si", "Si", "Si", "Tb", "Tb", "Tb", "Tb", "Tb", "Tb", "Tb", "Tb", "Tb"], "cartesian_positions_angstrom": [[6.478, 3.544, -13.437], [3.422, 1.73, -13.384], [0.308, -0.041, -13.414], [4.466, 3.591, -10.449], [1.249, 1.811, -10.629], [4.424, -0.247, -10.381], [6.188, 3.529, -7.929], [2.992, 3.527, -7.914], [6.216, 1.781, -7.228], [3.049, 1.779, -7.214], [4.598, 4.369, -7.297], [7.672, 4.507, -7.292], [1.568, 0.819, -7.9], [4.636, 1.011, -7.85], [3.066, 1.777, -5.332], [4.608, 4.417, -5.37], [6.172, 1.778, -5.339], [7.681, 4.463, -5.364], [4.617, 0.901, -4.724], [6.155, 3.556, -4.732], [1.54, 0.867, -4.722], [3.061, 3.558, -4.731], [4.614, 0.888, -2.832], [6.152, 3.552, -2.832], [1.538, 0.888, -2.832], [3.076, 3.552, -2.832], [0.0, 0.0, -2.209], [7.69, 2.664, -2.209], [6.152, 5.327, -2.209], [4.614, 2.664, -2.209], [0.0, 0.0, -0.315], [7.69, 2.664, -0.315], [6.152, 5.327, -0.315], [4.614, 2.664, -0.315], [4.614, 0.888, 0.315], [6.152, 3.552, 0.315], [1.538, 0.888, 0.315], [3.076, 3.552, 0.315], [4.614, 0.888, 2.203], [6.152, 3.552, 2.203], [1.538, 0.888, 2.203], [3.076, 3.552, 2.203], [3.076, 1.776, 2.826], [4.614, 4.44, 2.826], [6.152, 1.776, 2.826], [7.69, 4.44, 2.826], [3.076, 1.769, 4.722], [4.618, 4.441, 4.721], [6.151, 1.776, 4.733], [7.685, 4.442, 4.721], [4.612, 0.886, 5.362], [6.151, 3.554, 5.359], [1.539, 0.886, 5.36], [3.075, 3.55, 5.34], [3.075, 3.546, 7.215], [6.151, 3.596, 7.261], [1.573, 0.863, 7.265], [4.578, 0.865, 7.267], [7.686, 2.662, 7.837], [6.152, -0.009, 7.839], [4.614, 2.664, 7.838], [3.075, -0.0, 7.931], [7.678, 2.691, 9.706], [4.625, 2.712, 9.707], [3.089, 5.251, 9.708], [3.087, 0.025, 10.442], [6.156, 1.757, 11.914], [3.078, 3.527, 11.942], [5.061, -0.001, 14.802], [5.151, 3.598, 14.802], [2.073, 1.721, 14.808], [6.138, 5.32, 17.722], [6.142, 1.778, 17.708], [3.073, 3.545, 17.717]]}, "structure_relaxed_in_r2scan": {"lattice_angstrom": [[6.152, 0.0, 0.0], [3.076, 5.327, 0.0], [1.733, 1.925, 33.738]], "species": ["Tb", "Tb", "Tb", "Tb", "Tb", "Tb", "Si", "Si", "C", "C", "C", "C", "Si", "Si", "Si", "Si", "Si", "Si", "C", "C", "C", "C", "Si", "Si", "Si", "Si", "C", "C", "C", "C", "Si", "Si", "Si", "Si", "C", "C", "C", "C", "Si", "Si", "Si", "Si", "C", "C", "C", "C", "Si", "Si", "Si", "Si", "C", "C", "C", "C", "Si", "Si", "Si", "Si", "C", "C", "C", "C", "Si", "Si", "Si", "Tb", "Tb", "Tb", "Tb", "Tb", "Tb", "Tb", "Tb", "Tb"], "cartesian_positions_angstrom": [[6.419, 3.44, -13.395], [3.41, 1.622, -13.25], [0.262, -0.182, -13.374], [4.445, 3.688, -10.265], [1.04, 1.68, -10.641], [4.451, -0.405, -10.219], [6.189, 3.507, -7.898], [2.956, 3.527, -7.88], [6.229, 1.772, -7.196], [3.045, 1.765, -7.231], [4.587, 4.339, -7.29], [7.651, 4.518, -7.282], [1.556, 0.786, -7.92], [4.66, 1.031, -7.855], [3.065, 1.77, -5.344], [4.605, 4.406, -5.364], [6.177, 1.773, -5.325], [7.675, 4.467, -5.357], [4.616, 0.901, -4.72], [6.154, 3.553, -4.726], [1.544, 0.86, -4.722], [3.056, 3.551, -4.734], [4.614, 0.888, -2.832], [6.152, 3.552, -2.832], [1.538, 0.888, -2.832], [3.076, 3.552, -2.832], [0.0, 0.0, -2.209], [7.69, 2.664, -2.209], [6.152, 5.327, -2.209], [4.614, 2.664, -2.209], [0.0, 0.0, -0.315], [7.69, 2.664, -0.315], [6.152, 5.327, -0.315], [4.614, 2.664, -0.315], [4.614, 0.888, 0.315], [6.152, 3.552, 0.315], [1.538, 0.888, 0.315], [3.076, 3.552, 0.315], [4.614, 0.888, 2.203], [6.152, 3.552, 2.203], [1.538, 0.888, 2.203], [3.076, 3.552, 2.203], [3.076, 1.776, 2.826], [4.614, 4.44, 2.826], [6.152, 1.776, 2.826], [7.69, 4.44, 2.826], [3.076, 1.77, 4.72], [4.618, 4.443, 4.72], [6.152, 1.777, 4.733], [7.684, 4.444, 4.72], [4.613, 0.888, 5.355], [6.152, 3.555, 5.352], [1.539, 0.887, 5.354], [3.075, 3.552, 5.328], [3.075, 3.552, 7.202], [6.15, 3.598, 7.254], [1.573, 0.868, 7.257], [4.576, 0.869, 7.259], [7.69, 2.667, 7.822], [6.15, -0.003, 7.823], [4.611, 2.669, 7.822], [3.074, 0.002, 7.931], [7.719, 2.695, 9.678], [4.588, 2.7, 9.682], [3.07, 5.271, 9.683], [3.074, 0.008, 10.469], [6.165, 1.78, 11.856], [3.057, 3.534, 11.885], [5.02, 0.009, 14.705], [5.123, 3.627, 14.72], [2.055, 1.74, 14.754], [6.128, 5.321, 17.518], [6.103, 1.793, 17.558], [3.062, 3.577, 17.574]]}}], "notes_on_the_results": {"notes": ["the search could add or remove atoms at the chemical potentials given, as if from a reservoir, and the interface energy includes what that gained; had the two crystals been their only source, with pure elements left over, the same cells would give 0.99 J/m², or less if those elements reacted in turn"]}, "run_times": ["structure search with the learned potential PET-MAD (74 atoms): 489 s on 16 vCPUs (AMD EPYC).", "r²SCAN relaxation in our DFT code (74 atoms): 102 s on 16 vCPUs (AMD EPYC).", "r²SCAN single point in our DFT code (74 atoms): 144 s on 16 vCPUs (AMD EPYC)."]}